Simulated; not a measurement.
{"formula": "Au2InGa2", "space_group": "P6_3/mmc", "property": "surface energy and work function", "of": {"face": "(1 0 -1 0)", "termination": "half a plane of In, with AuGa at 1.22 Å beneath it as cut"}, "method": {"name": "r²SCAN on a slab", "program": "dft", "known_error": "In our r²SCAN tests, work functions were 0.2 eV too low on average and up to 0.7 (37 faces of 16 crystals), and five elements' mean surface energies within 21% of measurement; compounds' are untested."}, "notes": ["The surface stress is rough: in our test on one face of a metal, it went from 0.8 to 1.9 N/m with the mesh and the thickness.", "The cut leaves half of one plane on each side, and a face that ends in a whole plane can have very different values.", "The cut breaks 14.5 In–Ga (3.45 Å), 7.3 Au–Ga (2.63 Å), 7.3 Au–In (2.84 Å) and 3.6 Ga–Ga (2.94 Å) bonds per nm², for the two new faces together.", "The slab is bare and stoichiometric. A learned potential (PET-OMat) chose its cut and starting positions, from which r²SCAN relaxed it. A reconstruction may have been missed, and no other thickness was tried.", "The values leave out spin–orbit coupling."], "structure": {"cell": {"a": 4.224, "c": 13.046}, "sites": [["Au", "4f", "1/3", "2/3", 0.138], ["In", "2b", 0, 0, 0.25], ["Ga", "4f", "1/3", "2/3", 0.5626]], "relaxed_in": "r²SCAN", "starting_structure": "a calculated one from the Materials Project", "slab": {"atoms": 30, "thickness_A": 11.0, "surface_cell": {"a": 4.22, "b": 13.05, "gamma": 90.0}}}, "values": {"surface_energy_J_per_m2": 0.81, "work_function_eV": 4.13, "tensile_surface_stress_averaged_over_directions_N_per_m": -0.4, "outer_atoms_move_out_from_slab_middle_A": {"In": -0.32}}, "ground_state": {"method": "r²SCAN", "program": "dft", "energy_above_hull_meV_per_atom": 0, "magnetic_order": "none"}, "run_times": {"this_property": ["The learned potential PET-OMat, first guess at the structure, which DFT may not use (10 atoms): 15 s on 4 vCPUs (AMD EPYC).", "The learned potential PET-OMat, screening and relaxations of candidate slabs, 3 runs (at most 112 atoms): from 26 s (1 face) to 4.3 min (15 faces) on 16 vCPUs (Intel Xeon), summing to 6.5 min.", "r²SCAN relaxation in a fixed cell, 5 runs (cell with vacuum): from 8 s (10 atoms, 81 k-points, 5 steps) to 2.4 min (30 atoms, 27 k-points, 5 steps) on 16 vCPUs (AMD EPYC), summing to 6.9 min.", "r²SCAN single point, 4 runs (10 atoms): from 23 s (169 k-points, cell with vacuum) to 3.2 min (1,170 k-points) on 4 vCPUs (AMD EPYC), summing to 7.2 min.", "r²SCAN single point, 5 runs: from 49 s (30 atoms, 65 k-points, cell with vacuum) to 2.3 min (60 atoms, 28 k-points, cell with vacuum) on 16 vCPUs (AMD EPYC), summing to 7.3 min.", "Together these used 6.0 vCPU-hours.", "These runs were for 5 cuts of its faces together."]}}